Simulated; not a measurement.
{"material": "amorphous Hf₅₈Si₄₂ oxynitride with 6% N", "family": "amorphous high-κ oxides", "design": {"base": "Hf", "second": "Si", "second_percent": 42, "third": null, "third_percent": 0, "fourth": null, "fourth_percent": 0, "nitrogen": 6}, "nominal_atomic_percent": {"Hf": 19.72, "N": 3.96, "O": 62.05, "Si": 14.28}, "method": "One cell of this glass, which learned potentials quenched from the melt and DFT then relaxed. One cell's values scatter about the glass's. Springs kept the hot anions from pairing. So fast a quench leaves more disorder than a real glass has, and the composition may really crystallise or unmix. VASP then calculated the cells in r²SCAN+rVV10 at one k-point, without spin. A cell counts as relaxed if no force is over 0.15 eV/Å. A learned potential proposes how the ions follow a strain or a field, and directions in which it slides are pinned. That can leave one cell's modulus a fifth too high. The moduli are Voigt's averages, an upper bound. Neighbours are counted within 1.32 times the cation's usual distance to its three nearest anions, and their means are over the cations. The mean bond length averages each kind of bond's median. The formation energy is from the elements' crystals and molecules, whose runs had their own cutoff and k-meshes, with no correction. The electrons' responses are plain r²SCAN's. The spectrum is of independent electrons on a finer mesh, with the empty bands raised by HSE06's shift. Tauc's line is fitted where α is 30,000 to 200,000 per cm, and no gap is given where it ends well below the cells' lowest transitions. The index is at 633 nm, from ε∞ in a finite field, with that spectrum's dispersion.", "check_against_measurements": {"summary": "Against measurements on dense films and bulk glasses of oxides and oxynitrides, this method's mean error, and its root-mean-square error in a change, were: density 1% low and 5% (45 cases); Young's modulus 18% low and 21% (29 cases); index 1% high and 3% (34 cases); dielectric constant κ 3% low and 37% (76 cases); Tauc gap 13% low and 23% (31 cases, and 1 with no value). Over amorphous materials of all sorts, they were 1% high and 2% for 50 bond lengths, and 1% high and 13% for 53 coordination numbers. No formation energy or thermal conductivity was compared.", "properties": {"density": {"bar": "met", "least_change_taken_as_resolved": "12%"}, "Young's modulus": {"bar": "missed, with an error in a change of 21% (23% among films), against a bar of 11% and 64% for predicting no change", "least_change_taken_as_resolved": "26%"}, "refractive index": {"bar": "missed, with an error in a change of 4.1% among films, against a bar of 3.5% and 19% for predicting no change", "least_change_taken_as_resolved": "7%"}, "dielectric constant κ": {"bar": "missed, with an error in a change of 37% (45% among films), against a bar of 15% and 90% for predicting no change", "least_change_taken_as_resolved": "57%"}, "Tauc gap": {"bar": "missed, with an error in a change of 23%, against a bar of 9% and 39% for predicting no change", "least_change_taken_as_resolved": "26%"}, "mean bond length": {"bar": "missed, with an error in a change of 2.7% among films, against a bar of 2% and 22% for predicting no change", "least_change_taken_as_resolved": "4%"}, "mean coordination number": {"bar": "missed, with an error in a change of 13% (15% among films), against a bar of 10% and 69% for predicting no change", "least_change_taken_as_resolved": "17%"}}}, "atoms_in_the_cell": {"Hf": 20, "N": 4, "O": 62, "Si": 14}, "density_g_per_cm3": 6.819, "youngs_modulus_gpa": 136.42, "mean_coordination": 5.412, "mean_bond_length_angstrom": 1.972, "formation_energy_ev_per_atom": -3.233, "static_dielectric_constant": 13.65, "refractive_index": 1.936, "tauc_gap_ev": 4.555, "bulk_modulus_gpa": 111.392, "shear_modulus_gpa": 52.636, "electronic_dielectric_constant": 3.644, "hse06_gap_between_levels_at_gamma_ev": 4.28, "failures": [], "structure_from_the_learned_potential": {"cubic_cell_side_angstrom": 10.718, "positions_angstrom": {"Hf": [[4.47, 2.152, 7.143], [1.403, 0.201, 7.483], [3.261, 5.803, 9.943], [7.646, 2.442, 5.023], [6.37, 7.684, 8.451], [10.698, 2.871, 2.35], [2.733, 8.409, 3.312], [7.302, 9.773, 0.058], [3.613, 2.799, 1.748], [6.019, 10.203, 2.96], [1.206, 2.228, 9.779], [0.686, 7.853, 7.636], [8.458, 5.991, 6.345], [0.532, 6.511, 1.561], [5.906, 2.921, 10.267], [2.839, 0.733, 4.35], [7.827, 7.091, 1.441], [6.129, 7.542, 5.203], [10.4, 2.55, 6.195], [7.408, 0.684, 7.638]], "N": [[2.926, 1.442, 8.547], [6.224, 1.639, 6.275], [7.486, 9.002, 1.964], [1.249, 3.963, 6.244]], "O": [[9.766, 0.689, 2.193], [9.985, 2.535, 4.249], [5.706, 3.602, 8.266], [8.072, 1.965, 8.98], [7.664, 5.963, 8.554], [5.484, 1.188, 8.917], [10.092, 2.497, 0.058], [2.164, 6.23, 7.888], [0.859, 7.61, 3.399], [1.183, 1.107, 5.709], [4.867, 8.302, 6.833], [9.943, 6.469, 7.971], [7.612, 3.847, 10.556], [2.743, 8.999, 1.399], [10.093, 7.087, 5.52], [3.533, 10.715, 6.269], [4.434, 4.518, 2.79], [8.653, 2.958, 2.145], [9.751, 9.291, 3.836], [7.318, 0.993, 0.809], [2.879, 5.124, 4.661], [2.67, 6.435, 2.324], [6.802, 9.698, 8.654], [1.736, 2.471, 1.046], [1.374, 10.416, 3.257], [9.368, 6.368, 0.074], [1.924, 2.85, 3.558], [4.912, 6.141, 8.594], [6.607, 5.663, 1.996], [9.618, 4.263, 9.049], [5.847, 3.036, 1.609], [9.429, 6.908, 2.699], [3.737, 4.299, 7.141], [7.365, 1.043, 3.417], [8.705, 3.933, 6.139], [0.282, 4.752, 2.259], [5.25, 9.687, 1.061], [7.696, 6.564, 4.592], [8.814, 1.168, 6.306], [1.932, 3.993, 8.995], [4.245, 1.558, 0.247], [4.169, 1.435, 2.994], [4.17, 7.447, 10.593], [2.519, 8.417, 5.387], [4.241, 4.185, 10.681], [1.518, 6.041, 10.691], [7.038, 7.749, 10.359], [6.071, 5.553, 6.334], [4.05, 9.853, 3.742], [0.197, 1.816, 8.06], [4.494, 7.071, 3.885], [0.465, 8.292, 9.56], [10.68, 9.599, 7.194], [7.46, 7.795, 6.814], [9.161, 9.948, 10.14], [6.474, 9.33, 4.608], [0.967, 0.128, 9.922], [3.475, 2.521, 5.398], [6.646, 3.835, 4.033], [3.851, 9.874, 9.758], [2.438, 9.051, 7.804], [0.059, 9.173, 1.28]], "Si": [[3.461, 9.051, 6.538], [8.234, 1.428, 2.072], [2.099, 4.651, 7.519], [10.717, 9.608, 10.363], [8.863, 3.081, 9.875], [2.323, 3.636, 4.965], [5.218, 4.973, 7.537], [4.022, 0.726, 9.586], [10.592, 10.058, 2.672], [3.963, 8.957, 0.385], [10.049, 7.691, 4.02], [9.146, 5.819, 9.253], [3.636, 5.776, 3.416], [6.124, 4.278, 2.608]]}}, "structure_relaxed_by_dft": {"cubic_cell_side_angstrom": 10.686, "positions_angstrom": {"Hf": [[4.492, 2.206, 7.13], [1.431, 0.171, 7.477], [3.259, 5.759, 9.877], [7.656, 2.464, 4.965], [6.37, 7.684, 8.412], [10.674, 2.82, 2.339], [2.49, 8.415, 3.317], [7.243, 9.764, 0.064], [3.633, 2.768, 1.727], [5.81, 10.283, 2.947], [1.217, 2.223, 9.744], [0.71, 7.805, 7.446], [8.548, 6.002, 6.438], [0.49, 6.489, 1.587], [5.951, 2.888, 10.236], [2.769, 0.737, 4.34], [7.764, 7.085, 1.396], [6.232, 7.626, 5.158], [10.381, 2.542, 6.195], [7.367, 0.695, 7.62]], "N": [[2.938, 1.456, 8.522], [6.214, 1.654, 6.236], [7.406, 8.995, 1.949], [1.274, 3.954, 6.215]], "O": [[9.663, 0.635, 2.195], [9.943, 2.485, 4.242], [5.761, 3.625, 8.226], [7.993, 1.987, 9.011], [7.719, 5.957, 8.513], [5.482, 1.199, 8.857], [10.068, 2.467, 0.102], [2.209, 6.221, 7.866], [0.657, 7.579, 3.421], [1.183, 1.128, 5.702], [4.891, 8.266, 6.746], [10.008, 6.373, 7.957], [7.62, 3.893, 10.565], [2.644, 8.944, 1.369], [10.202, 7.046, 5.611], [3.443, 10.619, 6.21], [4.387, 4.521, 2.745], [8.615, 2.942, 2.174], [9.536, 9.187, 3.825], [7.229, 1.03, 0.791], [2.935, 5.099, 4.675], [2.641, 6.495, 2.453], [6.726, 9.688, 8.623], [1.761, 2.413, 1.039], [1.248, 10.307, 3.296], [9.383, 6.35, 0.076], [1.945, 2.803, 3.546], [4.948, 6.146, 8.537], [6.558, 5.689, 2.039], [9.64, 4.214, 9.042], [5.845, 3.042, 1.612], [9.35, 6.787, 2.593], [3.8, 4.32, 7.085], [7.271, 1.065, 3.405], [8.728, 3.98, 6.089], [0.318, 4.691, 2.251], [5.158, 9.658, 1.085], [8.054, 6.912, 4.568], [8.776, 1.217, 6.321], [1.969, 3.983, 8.946], [4.294, 1.52, 0.256], [4.225, 1.377, 2.989], [4.161, 7.403, 10.566], [2.468, 8.231, 5.411], [4.241, 4.127, 10.626], [1.582, 6.004, 0.043], [7.039, 7.739, 10.288], [6.195, 5.603, 6.289], [3.898, 9.794, 3.743], [0.207, 1.809, 8.042], [4.657, 6.997, 3.94], [0.417, 8.255, 9.429], [10.679, 9.577, 7.086], [7.509, 7.82, 6.811], [9.1, 9.947, 10.086], [6.351, 9.438, 4.605], [0.953, 0.111, 9.854], [3.482, 2.488, 5.382], [6.598, 3.884, 4.057], [3.839, 9.831, 9.718], [2.449, 8.979, 7.788], [10.675, 9.097, 1.249]], "Si": [[3.443, 8.957, 6.494], [8.164, 1.417, 2.071], [2.138, 4.649, 7.467], [10.658, 9.544, 10.283], [8.846, 3.073, 9.891], [2.349, 3.622, 4.942], [5.297, 4.997, 7.473], [4.03, 0.717, 9.55], [10.423, 9.926, 2.681], [3.892, 8.907, 0.384], [9.695, 7.546, 4.076], [9.189, 5.781, 9.251], [3.685, 5.811, 3.457], [6.08, 4.289, 2.612]]}}, "run_times": ["melt and quench on the learned potential PET-MAD-S 1.6 (with VASP's single points, to correct its pressure), 6 runs (97 to 103 atoms): 8,288 to 8,745 s each on 4 vCPUs (AMD EPYC).", "r²SCAN+rVV10 relaxation in VASP, 6 runs (97 to 103 atoms): 255 to 642 s each on 16 vCPUs (AMD EPYC, Intel Xeon).", "r²SCAN response to a field in VASP, 4 runs (100 to 103 atoms): 965 to 2,135 s each on 16 vCPUs (AMD EPYC, Intel Xeon).", "r²SCAN+rVV10 force constants in VASP, 4 runs (100 to 103 atoms): 779 to 1,253 s each on 16 vCPUs (AMD EPYC).", "r²SCAN+rVV10 elastic constants in VASP, 6 runs (97 to 103 atoms): 756 to 2,100 s each on 16 vCPUs (AMD EPYC, Intel Xeon).", "HSE06 levels in VASP, 4 runs (100 to 103 atoms): 124 to 322 s each on 16 vCPUs (Intel Xeon).", "r²SCAN optical spectrum in VASP, 4 runs (100 to 103 atoms): 471 to 1,011 s each on 16 vCPUs (AMD EPYC, Intel Xeon)."]}